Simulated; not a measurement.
{"formula": "C14H14Cl2HgN2O", "space_group": "P-1", "property": "spin–orbit splittings at the band edges", "method": {"name": "r²SCAN with spin–orbit coupling", "program": "dft", "known_error": "In our tests on 11 semiconductors with no atom heavier than tellurium, r²SCAN's split-off energies were typically 5% under the measured ones (in Carrier and Wei, arXiv:cond-mat/0403409), while its gaps are usually too narrow, and its spin splittings have had only one test against measurement (Sakano et al., arXiv:1205.3005)."}, "notes": ["The bands, and so the gap, were made self-consistent with spin–orbit coupling, with no atom moved.", "The crystal has an inversion, which with time reversal keeps every level twofold, so no band's spins are split.", "Coordinates of k are in the reciprocal axes of the conventional cell.", "The remaining notes are on the crystal's structure and ground state.", "In a crystal of molecules, the gap in r²SCAN+rVV10 was typically 35 to 45% narrower than by G₀W₀ in our tests."], "values": {"r²SCAN_gap_without_the_coupling_eV": 2.16, "r²SCAN_gap_with_the_coupling_eV": 2.15, "valence_top_at": "zone-boundary point k = (0, 0.5, −0.5)", "conduction_bottom_at": "zone-boundary point k = (0.5, 0, 0)", "valence_spin_splitting_meV": 0, "valence_spin_splitting_coefficient_α_eV_Å": 0, "conduction_spin_splitting_meV": 0, "conduction_spin_splitting_coefficient_α_eV_Å": 0}, "structure": {"cell": {"a": 7.738, "b": 9.221, "c": 10.396, "alpha": 95.19, "beta": 95.43, "gamma": 95.19}, "sites": [["N", "2i", 0.2284, 0.3839, 0.1842], ["N", "2i", 0.2494, 0.5381, 0.9735], ["H", "2i", 0.0398, 0.222, 0.4803], ["H", "2i", 0.0723, 0.4007, 0.564], ["H", "2i", 0.156, 0.9681, 0.8134], ["H", "2i", 0.1504, 0.7991, 0.9843], ["H", "2i", 0.2494, 0.8652, 0.4765], ["H", "2i", 0.1703, 0.0013, 0.5836], ["H", "2i", 0.2541, 0.2965, 0.5492], ["H", "2i", 0.2413, 0.1068, 0.372], ["H", "2i", 0.3533, 0.3576, 0.8835], ["H", "2i", 0.349, -0.0102, 0.1771], ["H", "2i", 0.3772, 0.1321, 0.9816], ["H", "2i", 0.3608, 0.6459, 0.5631], ["H", "2i", 0.3596, 0.4775, 0.7327], ["H", "2i", 0.3949, 0.9881, 0.5845], ["Hg", "2i", 0.1781, 0.6179, 0.1898], ["C", "2i", 0.1294, 0.321, 0.502], ["C", "2i", 0.1988, 0.7663, 0.8924], ["C", "2i", 0.2019, 0.861, 0.7962], ["C", "2i", 0.2124, 0.3107, 0.2875], ["C", "2i", 0.2556, 0.6273, 0.8717], ["C", "2i", 0.2544, 0.1661, 0.2879], ["C", "2i", 0.2608, 0.8199, 0.6766], ["C", "2i", 0.2676, 0.9233, 0.5738], ["C", "2i", 0.2862, 0.3217, 0.0767], ["C", "2i", 0.2995, 0.4089, 0.9674], ["C", "2i", 0.3142, 0.1012, 0.1774], ["C", "2i", 0.3308, 0.1789, 0.0698], ["C", "2i", 0.3144, 0.5845, 0.7516], ["C", "2i", 0.3159, 0.6799, 0.6562], ["O", "2i", 0.1545, 0.3894, 0.3852], ["Cl", "2i", 0.0218, 0.2058, 0.7722], ["Cl", "2i", 0.4704, 0.7557, 0.2834]], "relaxed_in": "r²SCAN+rVV10", "starting_structure": "a measured one from the Crystallography Open Database"}, "ground_state": {"method": "r²SCAN+rVV10", "program": "dft", "energy_above_hull_meV_per_atom": 236, "magnetic_order": "none"}, "notes_on_the_results": {"notes": ["Without the coupling, neither edge is a threefold level that lies clear of the other bands, so no split-off energy is given.", "The remaining notes are on the crystal's structure and ground state.", "Its volume ends 7% smaller than in the measured structure from which it began. The calculation leaves out thermal and zero-point expansion."]}, "run_times": {"this_property": ["r²SCAN single point, 2 runs (68 atoms): 14 s (18 k-points) and 46 s (60 k-points) on 16 vCPUs (Intel Xeon).", "r²SCAN single point with band energies, 2 runs (68 atoms, 18 k-points): 16 s (bands at 53 k-points) and 55 s (bands at 66 k-points) on 16 vCPUs.", "r²SCAN+SOC single point with band energies (68 atoms, 18 k-points, with a search for the band edges over many further k-points): 50 s on 16 vCPUs (Intel Xeon).", "Together these used 48 vCPU-minutes."]}}